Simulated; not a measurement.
{"formula": "Mg4PdSn2", "space_group": "Cmmm", "property": "electric field gradients and quadrupole couplings", "method": {"name": "r²SCAN", "program": "our DFT code", "known_error": "In our tests on 74 crystals, 83 quadrupole couplings of various elements lay typically 10% from the measured ones, and within 25% four times in five, though small ones can be far off."}, "notes": ["The gradients are for atoms at rest. Vzz is the tensor's principal value of largest size. A coupling is the size of eQVzz/h, for the isotope's tabulated quadrupole moment Q (Stone, IAEA, INDC(NDS)-0833, 2021). A site's number counts its element's sites in the structure's order.", "Spin–orbit coupling is left out, which can move the gradients at and beside Sn. In our tests it moved some heavy elements' by next to nothing, and Bi's in Bi₂Se₃ by over half.", "The gradient at Pd is what is left of large parts that cancel. In our repeats of gradients over 0.3 × 10²¹ V/m² that passed our other checks, our DFT code's and VASP's sizes differed by over a quarter at 3 of 36 sites of Pd and 12 of 55 of Pt."], "caution": "Some of these results are doubtful; see the notes after them.", "values": {"sites": {"Mg1": {"Vzz_1e21_V_per_m2": 1.53, "asymmetry": 0.94, "Vzz_axis": "at 87° to its shortest bond (to Pd)", "isotope": "25Mg", "quadrupole_coupling_size_MHz": 7.35, "highest_NQR_line_MHz": 1.96}, "Mg2": {"Vzz_1e21_V_per_m2": 0.56, "asymmetry": 0.56, "Vzz_axis": "along a", "isotope": "25Mg", "quadrupole_coupling_size_MHz": 2.72, "highest_NQR_line_MHz": 0.774}, "Pd": {"Vzz_1e21_V_per_m2": 1.8, "asymmetry": 0.69, "isotope": "105Pd", "quadrupole_coupling_size_MHz": 28.7, "highest_NQR_line_MHz": 7.99}, "Sn": {"Vzz_1e21_V_per_m2": -16.0, "asymmetry": 0.34}}}, "structure": {"cell": {"a": 8.134, "b": 8.368, "c": 4.455}, "sites": [["Mg", "4e", 0.25, 0.25, 0], ["Mg", "4j", 0, 0.2105, 0.5], ["Pd", "2a", 0, 0, 0], ["Sn", "4h", 0.2851, 0, 0.5]], "relaxed_in": "r²SCAN", "starting_structure": "a calculated one from the Alexandria database"}, "ground_state": {"method": "r²SCAN", "program": "our DFT code", "energy_above_hull_meV_per_atom": 138, "magnetic_order": "none"}, "notes_on_the_results": {"notes": ["At Pd and Sn, a coarser mesh of k-points may change the gradient by up to a quarter, or by 0.04 × 10²¹ V/m² where it is small.", "Where the asymmetry is near 1, Vzz's sign and axis say little."]}, "run_times": {"this_property": ["Our DFT code, r²SCAN single point with electric field gradients, 2 runs (7 atoms): 18 s (1,296 k-points) and 20 s (2,548 k-points) on 16 vCPUs (Intel Xeon)."]}}